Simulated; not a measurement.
{"formula": "GaBO3", "space_group": "R-3c", "property": "surface energy and band edges", "of": {"face": "(1 0 -1 1)", "termination": "half a plane of Ga, with O at 0.19 Å beneath it as cut"}, "method": {"name": "r²SCAN on a slab, with HSE06 for the band edges that are marked so", "program": "dft", "known_error": "In our tests on ten faces, ionisation energies were on average 0.4 eV off in HSE06 and 0.8 in r²SCAN, and up to 1.1 and 1.7 too low (MgO), and seven faces' affinities 0.3 and 0.4 eV off on average, and up to 0.9 and 1.2; the surface energy is untested."}, "notes": ["The band edges are the crystal's own, and leave out the face's states in the gap.", "The cut leaves half of one plane on each side, and a face that ends in a whole plane can have very different values.", "The cut breaks 13.4 Ga–O (1.99 Å) and 8.9 B–O (1.38 Å) bonds per nm², for the two new faces together.", "The slab is bare and stoichiometric. A learned potential (PET-OMat) chose its cut and starting positions, from which r²SCAN relaxed it, with its middle held. A reconstruction may have been missed.", "The remaining notes are on the crystal's structure and ground state.", "The gap in r²SCAN is typically 20 to 30% too narrow, by our tests."], "caution": "Some of these results are doubtful; see the notes after them.", "values": {"surface_energy_J_per_m2": 1.39, "ionisation_energy_eV": 8.84, "electron_affinity_eV": 3.8, "ionisation_energy_hse06_eV": 9.71, "electron_affinity_hse06_eV": 3.45, "gap_at_face_eV": 4.23, "filled_surface_states_above_valence_top_eV": 0.7, "empty_surface_states_below_conduction_bottom_eV": 0.11, "tensile_surface_stress_averaged_over_directions_N_per_m": 0.1, "outer_atoms_move_out_from_slab_middle_A": {"Ga": -0.23}}, "structure": {"cell": {"a": 4.572, "c": 14.198}, "sites": [["Ga", "6b", 0, 0, 0], ["B", "6a", 0, 0, 0.25], ["O", "18e", 0.301, 0, 0.25]], "relaxed_in": "r²SCAN", "starting_structure": "a measured one from the Crystallography Open Database", "slab": {"atoms": 100, "thickness_A": 19.1, "surface_cell": {"a": 5.42, "b": 8.44, "gamma": 100.7}}}, "ground_state": {"method": "r²SCAN", "program": "dft", "energy_above_hull_meV_per_atom": 0, "magnetic_order": "none"}, "notes_on_the_results": {"notes": ["Relaxing forms new B–O bonds of 1.36 Å in place of severed ones.", "It moves O atoms by up to 2.4 Å, so the values are of a face that has rearranged, and may no longer end as it was cut.", "Another cut of this face gives 1.45 J/m²."]}, "run_times": {"this_property": ["The learned potential PET-OMat, first guess at the structure, which DFT may not use (10 atoms): 9 s on 4 vCPUs (Intel Xeon).", "The learned potential PET-OMat, screening and relaxations of candidate slabs, 3 runs (at most 128 atoms): from 83 s (1 face) to 11 min (13 faces) on 16 vCPUs (AMD EPYC), summing to 15 min.", "r²SCAN relaxation in a fixed cell (40 atoms, 12 k-points, cell with vacuum, 6 steps): 30 s on 4 vCPUs (Intel Xeon 6975P-C).", "r²SCAN single point, 2 runs: 14 s (10 atoms, 150 k-points) and 15 s (40 atoms, 15 k-points, cell with vacuum) on 4 vCPUs.", "r²SCAN relaxation in a fixed cell, 7 runs (cell with vacuum): from 10 s (30 atoms, 12 k-points, 6 steps) to 67 s (100 atoms, 8 k-points, 7 steps) on 16 vCPUs (Intel Xeon), summing to 3.7 min.", "r²SCAN single point, 8 runs (cell with vacuum): from 12 s (30 atoms, 20 k-points) to 46 s (100 atoms, 15 k-points) on 16 vCPUs (Intel Xeon), summing to 3.3 min.", "r²SCAN single point, 6 runs: from 9 s (10 atoms, 140 k-points) to 30 s (60 atoms, 6 k-points, cell with vacuum) on 4 vCPUs (Intel Xeon), summing to 2.0 min.", "r²SCAN single point with band energies, 4 runs (cell with vacuum): from 50 s (60 atoms, 15 k-points, bands at 22 k-points) to 95 s (100 atoms, 15 k-points, bands at 18 k-points) on 16 vCPUs (Intel Xeon), summing to 5.0 min.", "r²SCAN single point with band energies, 2 runs (10 atoms, bands at 1 k-point): 4 s (4×4×4 k-mesh) and 5 s (108 k-points) on 4 vCPUs (Intel Xeon).", "HSE06 single point with band energies (10 atoms, 4×4×4 k-mesh, bands at 1 k-point): 6 s on 16 vCPUs (AMD EPYC 9R45).", "HSE06 single point, 4 runs (cell with vacuum): from 60 s (30 atoms, 9 k-points) to 2.4 min (60 atoms, 6 k-points) on 16 vCPUs (Intel Xeon), summing to 5.8 min.", "Together these used 8.9 vCPU-hours.", "These runs were for 4 cuts of its faces together."]}}